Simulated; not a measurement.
{"formula": "La2CrO5", "space_group": "Pnma", "property": "magnetic ground state among collinear orders", "method": {"name": "r²SCAN+U (U = 1 eV on Cr)", "program": "dft", "known_error": "On oxides and halides with a U in our tests, it told rightly whether a magnet has a net moment or is an antiferromagnet in 158 of 184, missed measured ordered moments by 0.3 μB on average, and gave an order to 10 of 11 that really have none. Its competing phases and elements may have used any of our builds. Put on one zero, their energies agreed within 0.13 meV per atom in nine of ten, but about one magnetic run in fifty ended in another state."}, "notes": ["The moments are spins alone, and a site's is that within a sphere whose radius is about 0.4 of its atom's shortest bond.", "In our tests on oxides, the gap in r²SCAN with a U missed measured ones by 0.5 eV on average, and was about as often too wide as too narrow."], "caution": "Some of these results are doubtful; see the notes after them.", "structure": {"cell": {"a": 10.919, "b": 4.013, "c": 11.043}, "sites": [["La", "4c", 0.0875, 0.25, 0.2135], ["La", "4c", 0.1382, 0.25, 0.5597], ["Cr", "4c", 0.1991, 0.25, 0.8676], ["O", "4c", 0.0475, 0.25, 0.8199], ["O", "4c", 0.2273, 0.25, 0.0285], ["O", "4c", 0.2654, 0.25, 0.3707], ["O", "4c", 0.2929, 0.25, 0.733], ["O", "4c", 0.4885, 0.25, 0.0998]], "relaxed_in": "r²SCAN+U (U = 1 eV on Cr)", "starting_structure": "a calculated one from the Alexandria database"}, "values": {"magnetic_order": "antiferromagnetic", "kind_of_order_is_decided_in_this_method": true, "net_moment_μB_per_formula_unit": 0.0, "site_moments_μB": {"Cr": [1.57, -1.57]}, "list_of_orders": [{"order": "the ground state's order (spins opposed in none of the Cr–Cr pairs at 4.01 Å, all at 5.61 Å and none at 5.98 Å)", "energy_meV_per_magnetic_atom": -1.1}, {"order": "spins opposed in none of the Cr–Cr pairs at 4.01 Å, none at 5.61 Å and all at 5.98 Å", "energy_meV_per_magnetic_atom": -0.4}, {"order": "spins opposed in none of the Cr–Cr pairs at 4.01 Å, none at 5.61 Å and half at 5.98 Å", "energy_meV_per_magnetic_atom": -0.2}, {"order": "spins opposed in none of the Cr–Cr pairs at 4.01 Å, half at 5.61 Å and half at 5.98 Å", "energy_meV_per_magnetic_atom": -0.1}, {"order": "parallel spins", "energy_meV_per_magnetic_atom": 0}, {"order": "spins opposed in all of the Cr–Cr pairs at 4.01 Å, half at 5.61 Å and half at 5.98 Å", "energy_meV_per_magnetic_atom": 8.4}]}, "ground_state": {"method": "r²SCAN+U", "program": "dft", "energy_above_hull_meV_per_atom": 41}, "notes_on_the_results": {"notes": ["By their coarse meshes of k-points, the list's energies can be several meV off.", "Spins are parallel out to 4.01 Å, and opposed in all of the Cr–Cr pairs at 5.61 Å and in none at 5.98 Å. The spins form alternating (001) layers, 2.6 to 2.9 Å apart. The pairs that O bridges at over 140° are Cr–O–Cr at 4.01 Å (158°), all parallel.", "This is the lowest state found from 11 collinear starts. The list's distances and energies, per Cr, are from rougher runs with fewer k-points, on the structure relaxed from parallel spins. With the full k-points, and relaxed only where that promised a gain, this state lies 1.1 meV per Cr below parallel spins. Relaxing this order promised next to no gain, so its structure is the one to which the parallel start relaxed. The list leaves out further states, from −0.1 up.", "The electrons with a U may settle in several states, and this is the lowest that a search found in this cell."]}}